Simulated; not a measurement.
{"formula": "InBS2", "space_group": "R-3m", "property": "dielectric response", "method": {"name": "r²SCAN perturbation theory, at 0 K", "program": "dft", "known_error": "In our tests against measurements, in r²SCAN, electronic permittivities of main-group and closed-shell compounds were typically 4% too high (65 crystals), and static ones from 20 to 40 were 16% off (20, mostly measured at room temperature)."}, "notes": ["The indices and the reflectance, at normal incidence, hold well below the gap and above the vibrations, and the polarisability is by Clausius and Mossotti's relation. A single permittivity is a mean over directions, and the single index and the reflectance follow from the mean electronic permittivity. The principal indices are listed lowest first, and the birefringence is their spread.", "Tensors have x along a and y in the plane of a and b, and a Born tensor is that of the atom at its site's listed position, with a row for each direction of the field. An element's sites are numbered in the structure's order.", "The listed frequencies are harmonic, at Γ and transverse, with each degenerate set given once. Stability away from Γ wasn't calculated.", "The remaining notes are on the crystal's structure and ground state.", "The gap in r²SCAN is typically 20 to 30% too narrow, by our tests."], "values": {"static_permittivity": 25.9, "electronic_permittivity": 7.85, "ionic_permittivity": 18.0, "refractive_index": 2.8, "principal_refractive_indices": [2.661, 2.87, 2.87], "birefringence": 0.209, "reflectance_below_the_gap": 0.225, "electronic_polarisability_Å3_per_formula_unit": 13.9, "static_permittivity_tensor": [[23.4, 0, 0], [0, 23.4, 0], [0, 0, 30.8]], "electronic_permittivity_tensor": [[8.24, 0, 0], [0, 8.24, 0], [0, 0, 7.08]], "born_charges_e": [{"site": "In", "mean": 2.29, "tensor": [[2.43, 0.04, -0.53], [0.04, 2.48, 0.31], [-0.39, 0.23, 1.97]]}, {"site": "B", "mean": 1.64, "tensor": [[1.85, -0.09, 0.58], [-0.09, 1.75, -0.33], [0.25, -0.14, 1.31]]}, {"site": "S1", "mean": -1.92, "tensor": [[-1.83, -0.46, 0.12], [-0.46, -2.36, -0.07], [0.17, -0.1, -1.58]]}, {"site": "S2", "mean": -2.01, "tensor": [[-1.81, -0.6, -0.39], [-0.6, -2.5, 0.22], [-0.21, 0.12, -1.7]]}], "infrared_active_frequencies_cm-1": [39, 41, 62, 72, 73, 125, 191, 215, 243, 286, 299, 374, 396, 569, 600, 658, 712, 741], "permittivity_that_each_adds": [0.15, 6.21, 0.18, 1.5, 8.79, 0.05, 0.16, 0.15, 0.01, 0.14, 0.0, 0.03, 0.03, 0.19, 0.13, 0.12, 0.0, 0.14], "other_optical_frequencies_cm-1": [29, 40, 43, 44, 49, 70, 79, 123, 137, 145, 162, 198, 224, 257, 293, 296, 310, 319, 372, 390, 396, 533, 552, 656, 672, 705, 734, 738], "highest_polar_longitudinal_frequency_cm-1": 752}, "structure": {"cell": {"a": 9.951, "c": 17.533}, "sites": [["In", "18h", 0.1374, 0.8626, 0.0829], ["B", "18h", 0.1022, 0.8978, 0.2948], ["S", "18h", 0.1068, 0.8932, 0.7392], ["S", "18h", 0.1246, 0.8754, 0.4064]], "relaxed_in": "r²SCAN", "starting_structure": "a calculated one from the Alexandria database"}, "ground_state": {"method": "r²SCAN", "program": "dft", "energy_above_hull_meV_per_atom": 160, "magnetic_order": "none"}, "notes_on_the_results": {"notes": ["Of the 18.0 that the ions add to the mean permittivity, 8.79 comes from the vibration at 73 cm⁻¹ (kinetic energy 49% S and 43% In), 6.21 from that at 41 cm⁻¹ (56% In and 38% S) and 1.50 from that at 72 cm⁻¹ (83% In and 15% S). The lowest vibration that adds 0.1 or more is at 39 cm⁻¹ (98% In), and adds 0.15. The polar vibrations' mean frequency, weighted by what each adds and taken over inverse squares, is 56 cm⁻¹.", "The lowest optical vibration's kinetic energy is 100% In, and the highest one's 86% B and 14% S.", "The structure's symmetry forbids piezoelectricity."]}, "run_times": {"this_property": ["r²SCAN DFPT Γ-point phonons, permittivity and Born charges with their ground state (24 atoms, 50 k-points, further k-points of its own for the field's response): 3.4 min on 16 vCPUs (Intel Xeon).", "r²SCAN DFPT Γ-point phonons with their ground state (24 atoms, 175 k-points): 72 s on 16 vCPUs (AMD EPYC).", "Together these used 74 vCPU-minutes."]}}